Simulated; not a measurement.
{"formula": "Y2Si2O7", "space_group": "P2_1/c", "property": "point defect", "of": {"defect": "As on Si's site"}, "method": {"name": "r²SCAN supercell at one k-point, searched from several starting structures in PBEsol, relaxed in VASP, given its energies by single points in our DFT code, corrected for its size, and set against HSE06's band edges", "program": "VASP 6.6.1 for the supercells' structures, with our DFT code for their energies, our DFT code for the band edges and the permittivity, and pydefect 0.10.1 for the correction", "known_error": "Twenty donors' levels were 0.15 eV from measured ones on average, but the seven deeper than 0.1 eV were 0.4 off and the worst 1.4; formation energies were 0.5 eV off for Schottky and Frenkel pairs, nearly all in halides, and a like calculation of neutral oxygen vacancies was 0.8 eV off. All those tests but the oxygen vacancies' had VASP's energies for the supercells, and not our DFT code's. The cells weren't relaxed again in our DFT code, which would usually change the energies only slightly. A capture's relaxation and emission peak are more sensitive to that."}, "notes": ["Charges from +1 to −3 were calculated, in a supercell of 88 atoms whose images lie 10.4 Å apart. There, at one mean-value k-point, away from Γ, VASP relaxed 18 defect structures with PBEsol, and then, with r²SCAN, the best at each charge that the defect held. A relaxation stops, often at its first step in the second functional, once it is predicted to gain under 4 meV more in the first or 8 meV in the second, and that gain is counted. One that runs out of steps may have up to 50 meV left. The size correction (after Kumagai and Oba) uses a static permittivity of 8.5 to 10.3 by axis.", "The remaining notes are on the crystal's structure and ground state.", "The gap in r²SCAN is typically 20 to 30% too narrow, by our tests."], "caution": "Some of these results are doubtful; see the notes after them.", "values": {"host_band_gap_eV": 6.73, "stable_charges": [1, -1, -3], "transition_levels": [{"charges": "+1/-1", "above_valence_band_eV": 3.85, "below_conduction_band_eV": 2.88}, {"charges": "-1/-3", "above_valence_band_eV": 5.79, "below_conduction_band_eV": 0.94}], "formation_energy_with_fermi_level_at_valence_band_top_eV": {"+1": -2.28, "0": 1.95, "-1": 5.42, "-2": 11.73, "-3": 16.99}, "formation_energy_with_fermi_level_in_mid_gap_eV": 1.08, "growth_for_these_energies": {"favours_the_defect": "most", "chemical_potentials_from_elements_at_0_K_eV": {"As": 0.0, "Si": -4.7}, "in_equilibrium_with": ["elemental As", "solid Y₂SiO₅ from the Materials Project", "solid YAsO₄ from the Materials Project"]}, "capture_of_a_carrier": {"charge_before": -1, "captures": "hole", "zero_phonon_line_eV": 3.47, "relaxation_energy_eV": 1.57, "mean_phonon_energy_meV": 61, "huang_rhys_factor": null, "classical_barrier_to_nonradiative_capture_eV": null, "emission_peak_if_radiative_eV": 1.9, "emission_width_at_300_K_eV": 0.8}}, "structure": {"cell": {"a": 4.701, "b": 10.852, "c": 5.595, "beta": 96.09}, "sites": [["Y", "4e", 0.388, 0.1507, 0.5927], ["Si", "4e", 0.1405, 0.6118, 0.3566], ["O", "2a", 0, 0, 0], ["O", "4e", 0.1178, 0.2019, 0.2512], ["O", "4e", 0.2946, 0.5513, 0.135], ["O", "4e", 0.3771, 0.6823, 0.5399]], "relaxed_in": "r²SCAN", "starting_structure": "a calculated one from the Materials Project"}, "ground_state": {"method": "r²SCAN", "program": "our DFT code", "energy_above_hull_meV_per_atom": 0, "magnetic_order": "none"}, "notes_on_the_results": {"notes": ["Aligned by the mean electrostatic potential, HSE06's valence-band top lies 0.81 eV below r²SCAN's, and its conduction-band bottom 0.30 eV above r²SCAN's, whose gap is 5.61 eV with the supercell's settings. Unless it is said below, a deep level stays put while those edges move, so its depth changes by that edge's shift.", "The formation energies and levels are from single points in our DFT code with r²SCAN, at the same k-point, on the structures that VASP relaxed: the perfect cell's and the defect's at charges of +1, 0, −1, −2 and −3. The elements' energies are our DFT code's too, as the chemical potentials are. The structures, the spins, the orbitals that decide which states count and the relaxation that follows a capture are VASP's. So are r²SCAN's own gap and band edges above, and the energy by which the perfect crystal traps a carrier, which therefore compares only roughly with the energies here.", "The level (+1/−1) takes more than one electron at once (negative U), and there the charge 0 lies 0.38 eV higher. The level (−1/−3) takes more than one electron at once (negative U), and there the charge −2 lies 0.53 eV higher.", "At a charge of +1, it has 4 O at 1.68 to 1.70 Å, where Si had 4 O at 1.63 Å. At a charge of −1, it has 4 O at 1.79 to 2.02 Å, where Si had 4 O at 1.63 Å, and lies 0.4 Å off the site, and one O atom has moved 1.1 Å off its site. At a charge of −3, it has 2 O at 1.81 to 1.87 Å, where Si had 4 O at 1.63 Å (of which 2 O are now 3.08 to 3.13 Å away), and lies 1.2 Å off the site, and one O atom has moved 1.7 Å away from the defect's site.", "At a charge of −1 the defect can capture a hole from the valence-band top, which frees 3.47 eV. The atoms then move, by 3.5 amu^½ Å in mass-weighted distance, and give 1.57 eV to phonons, so the emission peaks at 1.90 eV. Of that relaxation, 0.38 eV is the correction for the cell's size, mostly for the ions' polarisation beyond it. The motion and its forces are only those within the cell. By the forces that set off that motion, the phonons' mean energy is 61 meV. That makes the band 0.73 eV wide at half its height in the cold, and 0.80 eV at 300 K. The classical barrier to capture and the Huang–Rhys factor are too sensitive to the small forces that were left on the initial structure to be given. Any error in HSE06's gap passes into these energies. This capture is at the level (0/−1), 3.47 eV above the valence-band top and 3.26 eV below the conduction-band bottom. That isn't among the levels above, since the state at a charge of 0 misses being stable by 0.38 eV where it comes nearest. In that state, with one unpaired electron and 80% of the atoms' spin on one As and two O, it has 4 O at 1.73 to 1.90 Å, where Si had 4 O at 1.63 Å, and one O atom has moved 0.9 Å off its site. Stiff modes rule the phonons' mean energy, so a Huang–Rhys factor made from it would be a lower bound. The hole is taken from its band's edge, though by this method it first traps itself in this crystal, by 0.80 eV, which would lower the zero-phonon line by as much. In our tests in GaN, this method's emission peaks were 0.15 to 0.9 eV too low.", "O₂ is taken as no richer than at 1000 K and 1 bar, and all else is at 0 K. With the Fermi level less than 2.28 eV above the valence-band top, or less than 1.31 eV below the conduction-band bottom, its energy is below zero, so it would form until it had pushed the Fermi level back.", "Only the nearest neighbours are listed, so longer bonds may be left out. HSE06 often makes so wide a gap too narrow, by a few tenths of an eV or, in the widest, by over 2 eV, so levels may lie further from one edge or both than is given, and one just inside the true gap may be missed. The edges' error also passes into the formation energies of charged states, and of those with a shallow or localised carrier.", "Another form of this crystal is 1 meV per atom lower, so this one may be unstable to a distortion that this supercell can't hold."]}, "run_times": {"this_property": ["Our DFT code, r²SCAN single point, 7 runs: from 12 s (22 atoms, 40 k-points) to 77 s (88 atoms, 1 k-point, spin-polarised, charged cell) on 4 vCPUs (Intel Xeon), summing to 4.4 min.", "Our DFT code, HSE06 single point with band energies (22 atoms, 20 k-points, bands at 3 k-points): 71 s on 16 vCPUs (AMD EPYC).", "Our DFT code, r²SCAN single point with band energies (22 atoms, 72 k-points, bands at 4 k-points): 15 s on 4 vCPUs (AMD EPYC).", "Our DFT code, r²SCAN DFPT Γ-point phonons, permittivity and Born charges with their ground state (22 atoms, 40 k-points, further k-points of its own for the field's response): 2.4 min on 4 vCPUs (Intel Xeon 6975P-C).", "pydefect, finite-size charge corrections, 20 runs: 2 to 4 s each on 4 vCPUs, summing to 59 s.", "Its runs, timed or not, include those on the perfect crystal, and any on an element, but not those behind its hull of competing phases."]}}